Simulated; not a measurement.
{"property": "binding energies and charge levels of a defect pair", "host": "zinc-blende BAs", "formula": "BAs", "space_group": "F-43m", "defect": "Si on a site of As next to an interstitial H", "symbol": "Si_As–H_i", "method": "The defects' values and the gaps are calculated by DFT, and not measured. The main ones are the hybrid HSE06's, with r²SCAN's beside them where those were obtained. The program is the DFT code, a plane-wave PAW code, at 420 eV, with one mean-value k-point in each supercell. In every functional the cell is held at r²SCAN's lattice, and the host's sites and the distances between them are r²SCAN's. At each charge r²SCAN relaxed many starts in the small cell (sites, bonds made or broken, spins and random moves), and the best of those in the main cell. HSE06 then relaxed the best few at the charges that might be stable, with further starts where a carrier might settle on one atom. In the main cell the lowest states' energies add r²SCAN's change from that k-point to a 2×2×2 mesh. Charged cells have Kumagai and Oba's correction (Phys. Rev. B 89, 195205), by our own code, with the static permittivity. Band edges are the perfect crystal's in the same functional, a hybrid's from a coarse mesh plus r²SCAN's change to a fine one, and they aren't shifted to the measured gap. As a check of the size, r²SCAN's lowest structures were relaxed again in the large cell. There is no spin–orbit coupling, dispersion term or vibrational energy. Each run's spin is collinear and fixed. Open shells with no net spin were tried only on dangling bonds in a covalent crystal, or where some moments had turned over by themselves. Holes on separate anions were mostly tried only with parallel spins, so their net spin is undecided.", "known_error": "Against 60 measured levels of pairs, most of them in Si and none a deep one in an oxide, this method's HSE06 missed by 0.09 eV on average and by at most 0.42, so close levels or spins may be in the wrong order, and 14 of the 60 came out metastable or at or beyond a band's edge. Against 18 measured binding energies HSE06 missed by 0.21 eV on average and by at most 0.74, nearly always binding too strongly. Other functionals' values weren't checked against measurements. Levels in wide-gap oxides and nitrides are probably less sure, since they move with the share of exact exchange. The large cell moved about 95% of r²SCAN's levels and bindings by 0.09 eV or less, though it tends to move a layered host's further. Searching 61 defects again, with three times the random moves, found a lower state in HSE06 for 5 of them, by 0.2 to 0.5 eV, and at 7 of 183 stable charges.", "definitions": "The two parts are nearest neighbours of their kinds of site, and an interstitial lies beside its partner or on an atom beside it. A binding energy is the separate parts' energy less the pair's, so it's positive where they attract. At a fixed charge the parts share it in the cheapest way that their counted states allow, which may leave a hole (h⁺) or an electron (e⁻) to the crystal. At a given Fermi level each has its own stable charge, and electrons come and go at that level. A neutral defect is the lowest of its neutral state and its charged ones with their carriers given to the crystal, at the band's edge or self-trapped. Each charge has the lowest sites, shape and spin that were found for it, so a level may join states on unlike sites. Levels are thermodynamic. Stable charges, structures and unlabelled values are HSE06's. A level at or just beyond an edge is of a localised state, and may lie inside the real gap, above all where HSE06's is too narrow. Another functional's values are for the same charges, from its own valence band, and may lie outside its own gap. They're left out where no such state was obtained in it, or its lowest isn't counted. A state isn't counted if a carrier has over 30% of its weight spread on the far half of the atoms, so shallow, hydrogen-like levels are missing, and such a donor or acceptor shows as charged across the gap. Nor is one in which the host breaks down at an extreme charge, by joining its anions with more holes than the parts bring or by further atoms leaving their sites, though most that have a milder charge's shape do count, as do most pairs with v_O at +2. Such states weren't searched in full. A state's energy is its cell's less the perfect cell's, with its electrons exchanged at the valence band's top and no reservoir for its atoms. Its nearest atoms are in Å from its middle. An atom's moment is the spin in its share of the cell, which can be a neighbour's dangling bond's. A small v is a vacancy.", "notes_with_values_in_HSE06_unless_they_name_another_method": [], "band_gap_eV": {"HSE06": 1.83, "r2SCAN": 1.38}, "binding_energies": {"at_fixed_charge": [{"reaction": "Si_As(-1) + H_i(+1) → Si_As–H_i(0)", "binding_eV": {"HSE06": 1.67, "r2SCAN": 1.59, "r2SCAN_in_the_large_cell": 1.58}}, {"reaction": "Si_As(-1) + H_i(-1) → Si_As–H_i(-2)", "binding_eV": {"HSE06": -0.34, "r2SCAN": -0.33, "r2SCAN_in_the_large_cell": -0.34}}], "by_fermi_level_in_HSE06": [{"fermi_level": "the valence band's top", "reaction": "Si_As(-1) + H_i(+1) → Si_As–H_i(0)", "binding_eV": {"HSE06": 1.67}}, {"fermi_level": "mid-gap", "reaction": "Si_As(-1) + H_i(0) → Si_As–H_i(0) + e⁻", "binding_eV": {"HSE06": 1.39}}, {"fermi_level": "the conduction band's bottom", "reaction": "Si_As(-1) + H_i(-1) → Si_As–H_i(-2)", "binding_eV": {"HSE06": -0.34}}], "between_neutral_defects_in_HSE06": {"binding_eV": {"HSE06": 2.3}, "with_their_carriers_in_the_crystal": ["Si_As(-1)"]}}, "stable_charges_in_HSE06": [0, -2], "charge_transition_levels": [{"transition": "(0/-2)", "above_valence_band_eV": {"HSE06": 1.81, "r2SCAN": 1.51, "r2SCAN_in_the_large_cell": 1.51}, "below_conduction_band_in_HSE06_eV": 0.02}], "levels_of_metastable_charges_between": [{"transition": "(-1/-2)", "above_valence_band_eV": {"HSE06": 1.57, "r2SCAN": 1.38}, "below_conduction_band_in_HSE06_eV": 0.25}], "parts_alone": {"Si_As": {"stable_charges_in_HSE06": [-1], "charge_transition_levels": []}, "H_i": {"stable_charges_in_HSE06": [1, 0, -1], "charge_transition_levels": [{"transition": "(+1/0)", "above_valence_band_eV": {"HSE06": 0.63, "r2SCAN": 0.33, "r2SCAN_in_the_large_cell": 0.32}, "below_conduction_band_in_HSE06_eV": 1.19}, {"transition": "(0/-1)", "above_valence_band_eV": {"HSE06": 0.97, "r2SCAN": 0.76, "r2SCAN_in_the_large_cell": 0.77}, "below_conduction_band_in_HSE06_eV": 0.85}]}}, "states": [{"method": "HSE06, with r²SCAN's change to the finer mesh in its energy", "charge": 0, "stable_for_fermi_levels_eV": [0.0, 1.81], "net_spin_μB": 0, "structure": "One Si lies 0.37 Å from a 4-fold site of As, with 1 H at 1.58 Å and 3 B at 1.99 to 2.01 Å. One H lies between the sites, with 1 B at 1.22 Å. Those two atoms are 1.58 Å apart.", "energy_eV": {"HSE06": 4206.35}, "of_which_Kumagai_Oba_correction_eV": 0, "nearest_atoms": ["Si 0.37 0.61 0.34", "H -0.37 -0.61 -0.34", "B -1.17 -0.97 -1.19", "B 1.37 1.60 -1.06", "B -1.03 1.60 1.35", "B 1.39 -0.78 1.36", "As -2.29 -2.07 0.12", "As 0.15 -2.06 -2.31", "As -2.24 0.39 -2.27"]}, {"method": "HSE06, with r²SCAN's change to the finer mesh in its energy", "charge": -1, "stable_for_fermi_levels_eV": null, "net_spin_μB": 1, "structure": "One Si lies 0.49 Å from a 4-fold site of As, with 1 H at 1.65 Å and 3 B at 1.98 to 1.99 Å. One H lies between the sites, with 1 B at 1.21 Å. Those two atoms are 1.65 Å apart. Its largest moments, in μB, are 0.18 on Si.", "energy_eV": {"HSE06": 4208.387}, "of_which_Kumagai_Oba_correction_eV": 0.158}, {"method": "HSE06, with r²SCAN's change to the finer mesh in its energy", "charge": -2, "stable_for_fermi_levels_eV": [1.81, 1.83], "net_spin_μB": 0, "structure": "One H lies between the sites, with 1 B at 1.20 Å. One Si lies on a 4-fold site of As, with 4 B at 2.04 to 2.05 Å and 1 H at 2.49 Å. Those two atoms are 2.49 Å apart. Of the host's other atoms, these have drawn apart: As–B from 2.07 to 2.78 Å.", "energy_eV": {"HSE06": 4209.961}, "of_which_Kumagai_Oba_correction_eV": 0.613, "nearest_atoms": ["H -0.05 -0.05 1.24", "Si 0.05 0.05 -1.24", "B -0.74 -0.74 1.94", "B -1.13 -1.13 -2.42", "B 1.22 1.22 -2.42", "B 1.27 -1.16 -0.11", "B -1.16 1.27 -0.11", "B 1.29 1.29 2.37", "As -2.37 0.11 1.09", "As 0.11 -2.37 1.09", "As 0.10 0.10 3.58", "As 0.04 2.44 1.15", "As 2.44 0.04 1.15"], "next_state_found": {"method": "HSE06, with r²SCAN's change to the finer mesh in its energy", "higher_by_eV": {"HSE06": 0.23}, "net_spin_μB": 0, "structure": "One Si lies on a 4-fold site of As, with 4 B at 1.98 to 2.04 Å and 1 H at 2.35 Å. One H lies between the sites, with 1 B at 1.21 Å. Those two atoms are 2.35 Å apart. Of the host's other atoms, these have drawn apart: As–B from 2.07 to 2.78 Å."}}], "search": {"charges_tried": [-4, -3, -2, -1, 0, 1, 2], "r2SCAN_relaxations_in_the_small_cell": 434, "r2SCAN_relaxations_in_the_main_cell": 25, "HSE06_relaxations": 9}, "host_crystal": {"lattice": "relaxed in r²SCAN", "primitive_cell_Å": ["2.3919 -2.3919 0.0000", "-2.3919 0.0000 -2.3919", "2.3919 2.3919 0.0000"], "atoms_Å": ["B 0.0000 0.0000 0.0000", "As 1.1960 -1.1960 -1.1960"], "static_permittivity_in_r2SCAN_xx_yy_zz": [9.4, 9.4, 9.4], "supercells": {"small": {"atoms": 64, "nearest_image_Å": 9.6}, "main": {"atoms": 216, "nearest_image_Å": 14.4, "matrix": [[-3, 0, 3], [-3, 0, -3], [-3, -6, -3]], "k_point": [0.23, -0.23, -0.25]}, "large": {"atoms": 512, "nearest_image_Å": 19.1}}}, "run_times": ["search of many r²SCAN relaxations, four at a time, in the small cell, 11 runs (64 to 65 atoms): 285 to 1,507 s each on 16 vCPUs (AMD EPYC).", "r²SCAN relaxation, in the main cell, 26 runs: 4 to 9 s each on one H100.", "HSE06 band edges, in the primitive cell (2 atoms): 8 s on 32 vCPUs (AMD EPYC).", "r²SCAN band edges, in the primitive cell, 2 runs (2 atoms): 6 to 22 s each on 32 vCPUs (AMD EPYC).", "HSE06 relaxation, in the main cell, 10 runs: 8 to 22 s each on one H100.", "r²SCAN single point, in the main cell on 2×2×2 k-points, 10 runs: 6 to 11 s each on one H100.", "r²SCAN single point, in the main cell, 4 runs: 4 to 5 s each on one H100.", "r²SCAN relaxation, in the large cell, 3 runs: 9 to 13 s each on one H100."]}